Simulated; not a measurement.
{"capacitor": "A film of polar (Pca2₁) Hf₀.₅Zr₀.₅O₂ (001), 8 cation planes thick, at the polar bulk's lattice, between V(110) electrodes", "model": "It's a periodic stack at 0 K, which starts as one domain with abrupt, coherent interfaces, though the search may move their outermost anions. One slab of the electrode joins the film's top to the next image's bottom, which shorts the capacitor. The cell's area is 79.2 Å², each plane has 6 of the film's cations, and the electrodes are strained onto it. The alloy is one ordered arrangement, with the same composition in every layer, so its gap can differ from a random alloy's. Unless a change is named, the film starts stoichiometric, with each face ending in half of a plane of O, one for each outermost cation. Polarisation is counted from the cubic fluorite's, with every O kept between its two planes of cations.", "method": "Plane-wave PAW DFT in VASP 6.6.1 at 520 eV, with 2 irreducible k-points, Gaussian smearing of 0.15 eV and no spin. For each face the learned potential PET-MAD proposed structures, from a basin-hopping search of the registry and the outermost atoms' places, at one orientation of the electrode. Where it found several low ones, they were ranked by three DFT steps each, in a film of 6 cation planes whose middle was held as in the bulk. The whole stack's atoms and its third cell vector were then relaxed in r²SCAN+rVV10, with PET-MAD proposing the steps. Every other method is a single point on that structure. A barrier is the distance from the Fermi level to the film's band edge, extrapolated to its outermost cations along the straight line of the electrostatic potential at its middle's atoms, whose slope is the field. In a polar (001) fluorite that line is fitted with a tail from each face, which falls to 31% a plane, so its field is the one that the middle would have without the faces' distortions. r²SCAN+rVV10's edges are those of a crystal that repeats the film's middle, on a Γ-centred mesh and without spin–orbit coupling. Each other method's edges are those, moved by its difference from r²SCAN+rVV10 in the bulk. r²SCAN+rVV10, PBEsol, LDA and RPBE, whose gaps are too small, are each self-consistent in the whole stack. The values with HSE06's edges keep r²SCAN+rVV10's potential and Fermi level in the stack. The polarisation is the Berry phase of the crystal that repeats the middle, and the displacement field adds the electrons' response to the film's field, by PBEsol's optical permittivity. A layer's offset is null where it lacks a fifth or more of the bulk's anions. A contact is a pair within 1.2 times the sum of its covalent radii, and isn't a bond where anions lie between two metals.", "known_errors": "These ideal interfaces miss our marks against measured ones, which are rough, oxidised and full of defects. Our 52 barriers with HSE06's edges are a mean of 0.6 eV (28%) off, counting three that we couldn't calculate as wholly wrong, and their changes between electrodes 0.47 eV (94%), with 71% of signs right. In GaN the Fermi level always came out too near the valence band, by up to 1.2 eV. In our own tests, HSE06 in the whole stack differed from its edges alone by a mean of 0.15 eV, and by up to 0.7 (25%). An electrode twice as thick moved two stacks' barriers by up to 0.07 eV (3%), and Quantum ESPRESSO matched VASP's PBEsol barriers to a mean of 0.01 eV (under 1%). The barriers' changes on switching also miss our mark. Eight are a mean of 0.7 eV (130%) from measured ones, which is worse than guessing no change. SrRuO₃'s screening length on BaTiO₃ is 2.1 and 3.4 times two measured ones. An electrode twice as thick moved two stacks' changes by 0.05 eV (14 and 10%). Faces of nearly the same energy can have very different barriers, and the search can miss a lower one. Between HfO₂, Hf₀.₅Zr₀.₅O₂ and ZrO₂ on one electrode, beyond the usual shift between those films, 30% of the barriers differed by over 0.25 eV (14% of their mean), and the worst by 2.5 eV, which can reverse the change on switching. So such a difference may come from the face that was found, and not from the film or electrode.", "numerical_checks": "The relaxation took 17 DFT points, and left a largest force of 0.027 eV/Å. With the faces' tails fitted, r²SCAN+rVV10's voltage across the film, as the top's barrier less the bottom's, is -0.47 V, where a plain line gives -0.52. A single point with spin ended with moments of up to 1.21 µB, on V, and an energy 0.353 eV a cell lower. A finer k-mesh moves PBEsol's barriers by up to 0.007 eV (0.2% of its gap), and the voltage across the film from -0.358 to -0.367 V (by 3%). Spin moves r²SCAN+rVV10's barriers by up to 0.024 eV (0.5% of its gap), and the voltage across the film from -0.469 to -0.459 V (by 2%).", "the_film's_bulk": {"lattice": "stress-free", "atoms_in_its_cell": 12, "that_cell's_r²SCAN+rVV10_edges_A": [5.245, 5.035, 5.057], "angles_deg": [90.0, 90.0, 90.0], "gaps_eV": {"r²SCAN+rVV10": 4.59, "PBEsol": 4.03, "LDA": 3.97, "RPBE": 4.14, "TASK": 5.33, "HSE06": 5.75}, "the_polar_phase's_r²SCAN+rVV10_polarisation_across_the_film_uC_per_cm2": 54.7, "its_PBEsol_optical_permittivity": 5.22}, "the_electrodes": {"crystal": "bcc V", "face": "V(110)", "r²SCAN+rVV10_bulk_a_b_c_A": [2.979, 2.979, 2.979], "principal_strains_to_fit_the_film_percent": [3.5, 1.7], "atomic_planes": 5, "atoms_in_its_first_plane": {"V": 12}}, "on_switching": {"about": "The downward state is the upward one inverted. Each polarity has its own lowest interfaces, so these include any change in their bonding or registry, which a real electrode may not follow. The effective screening length is ε₀ times the barrier's change over the displacement field's, and is negative where that bonding outweighs the imperfect screening.", "either_electrode": {"electron_barrier_with_the_polarisation_pointing_away_less_towards_it_eV": {"r²SCAN+rVV10": 0.47, "PBEsol": 0.36, "LDA": 0.34, "RPBE": 0.38, "the_methods_agree_in_sign": "yes", "PBEsol_on_a_finer_k-mesh": 0.37, "r²SCAN+rVV10_with_spin": 0.46}, "r²SCAN+rVV10_effective_screening_length_A": 0.042}}, "polarised_upwards": {"outcome": "It stays polar, with 92% of the bulk's polarisation across its middle.", "between_the_outermost_cation_planes_A": 17.59, "barriers_at_the_bottom_and_top_eV": {"HSE06's edges on r²SCAN+rVV10's line-up": {"for_electrons": [1.49, 1.03], "for_holes": [4.27, 4.74]}, "r²SCAN+rVV10": {"for_electrons": [1.07, 0.6], "for_holes": [3.53, 4.0]}, "PBEsol": {"for_electrons": [0.88, 0.52], "for_holes": [3.16, 3.52]}, "LDA": {"for_electrons": [0.83, 0.49], "for_holes": [3.15, 3.5]}, "RPBE": {"for_electrons": [0.92, 0.54], "for_holes": [3.23, 3.61]}, "PBEsol_on_a_finer_k-mesh": {"for_electrons": [0.88, 0.52], "for_holes": [3.15, 3.52]}, "r²SCAN+rVV10_with_spin": {"for_electrons": [1.05, 0.59], "for_holes": [3.56, 4.02]}}, "upward_field_in_the_film_MV_per_cm": {"r²SCAN+rVV10": -2.7, "PBEsol": -2.0, "LDA": -1.9, "RPBE": -2.2}, "r²SCAN+rVV10_in_the_middle": {"upward_polarisation_of_its_structure_at_no_field_uC_per_cm2": 50.5, "upward_displacement_field_uC_per_cm2": 49.3, "strain_across_the_film_percent": 0.1}, "r²SCAN+rVV10_cation_planes_from_the_bottom": {"height_A": [0.0, 2.5, 5.03, 7.56, 10.1, 12.63, 15.17, 17.59], "cations'_offset_above_their_layer's_anions_A": [null, 0.26, 0.27, 0.27, 0.27, 0.27, 0.27, null], "that_offset_in_the_bulk_A": [0.29, 0.29, 0.29, 0.29, 0.29, 0.29, 0.29, 0.29], "states_at_the_Fermi_level_per_eV_and_cation": [0.14, 0.01, 0.00087, 0.00014, 0.00045, 0.0044, 0.034, 0.32], "nearest_phase_of_each_pair_of_neighbouring_layers": ["polar upwards", "polar upwards", "polar upwards", "polar upwards", "polar upwards", "polar upwards", "polar upwards, but distorted"], "cations'_mean_Bader_charge_e": [2.35, 2.67, 2.67, 2.67, 2.67, 2.67, 2.65, 2.07]}, "r²SCAN+rVV10_interfaces": {"bottom": {"outermost_cations_to_the_electrode's_first_plane_A": 2.7, "that_plane's_buckling_A": 0.31, "outermost_non-metals'_heights_beyond_those_cations_A": {"O": [1.36, 1.37, 1.4, 1.41, 1.43, 1.46]}, "contacts_from_the_film_to_the_electrode": [{"pair": "O–V", "per_nm2": 22.7, "shortest_and_mean_A": [1.97, 2.07]}, {"pair": "Zr–V", "per_nm2": 16.4, "shortest_and_mean_A": [2.74, 3.42]}, {"pair": "Hf–V", "per_nm2": 15.1, "shortest_and_mean_A": [2.77, 3.41]}], "Bader_charge_of_the_electrode's_nearer_half_e_per_nm2": 4.7, "outermost_non-metals'_mean_Bader_charges_e": {"O": -1.36}, "search": "PET-MAD relaxed 192 structures, and DFT tried 4. In J/m² over the chosen one they had 0.00, 0.12, 0.09, 0.07 in r²SCAN+rVV10, roughly, and 0.00, 0.07, 0.08, 0.09 on PET-MAD."}, "top": {"outermost_cations_to_the_electrode's_first_plane_A": 2.49, "that_plane's_buckling_A": 0.39, "outermost_non-metals'_heights_beyond_those_cations_A": {"O": [0.44, 0.84, 1.06, 1.14, 1.18, 1.22]}, "contacts_from_the_film_to_the_electrode": [{"pair": "O–V", "per_nm2": 18.9, "shortest_and_mean_A": [1.93, 2.08]}, {"pair": "Zr–V", "per_nm2": 17.7, "shortest_and_mean_A": [2.63, 3.22]}, {"pair": "Hf–V", "per_nm2": 15.1, "shortest_and_mean_A": [2.72, 3.23]}], "the_film_is_reconstructed_here": "Its atoms under the outermost cations lie up to 0.6 Å from the bulk's sites.", "Bader_charge_of_the_electrode's_nearer_half_e_per_nm2": 3.23, "outermost_non-metals'_mean_Bader_charges_e": {"O": -1.37}, "search": "PET-MAD relaxed 192 structures, and DFT tried 4. In J/m² over the chosen one they had 0.03, 0.01, 0.03, 0.00 in r²SCAN+rVV10, roughly, and -0.05, -0.02, -0.01, 0.00 on PET-MAD."}}, "r²SCAN+rVV10_structure": {"formula": "O96Hf24Zr24V60", "cell_A": [[5.245, 0.0, 0.0], [0.005, 15.105, 0.0], [-2.332, 0.418, 30.898]], "only_these_atoms_are_printed": "those from 0.7 Å inside the outermost cations' planes to 3.7 Å outside", "atoms_x_y_z_A": "V 0.47 10.27 -2.87; V 1.32 12.68 -2.81; V 3.88 12.71 -2.78; V 2.04 7.81 -2.73; V 5.00 0.03 -2.72; V 1.09 5.33 -2.70; V 2.53 2.84 -2.69; V 3.08 10.32 -2.69; V 3.76 5.33 -2.66; V 4.65 7.76 -2.64; V 2.39 0.22 -2.58; V 5.16 2.63 -2.56; O 0.74 8.77 -1.46; O 1.11 14.12 -1.43; O 3.37 8.84 -1.41; O 3.74 14.15 -1.40; O 1.18 3.76 -1.37; O 3.80 3.75 -1.36; Zr 2.49 12.70 -0.07; Hf 5.07 10.03 -0.03; Zr 2.45 7.55 0.00; Hf 5.14 4.91 0.01; Hf 5.14 15.05 0.05; Zr 2.52 2.61 0.05; O 3.39 11.03 0.67; O 0.78 11.67 0.70; Hf 5.20 12.45 17.39; Hf 5.06 2.40 17.42; Zr 2.48 0.09 17.59; Zr 2.56 5.03 17.63; Zr 2.73 10.01 17.74; Hf 0.05 7.68 17.76; O 4.36 5.92 18.03; O 1.81 6.80 18.43; O 1.50 11.65 18.65; O 3.62 1.57 18.73; O 1.12 1.52 18.77; O 4.02 11.58 18.81; V 4.27 5.59 19.92; V 4.99 0.56 19.98; V 0.21 10.71 19.99; V 1.40 13.29 19.99; V 2.11 8.23 20.01; V 3.47 3.17 20.02; V 4.03 13.30 20.04; V 0.86 3.16 20.11; V 2.37 0.71 20.14; V 1.61 5.67 20.15; V 2.80 10.88 20.22; V 4.68 8.40 20.32"}}, "run_times": ["r²SCAN+rVV10 relaxation of the film's bulk crystal in VASP (12 atoms): 974 s on 32 vCPUs (AMD EPYC).", "r²SCAN+rVV10, PBEsol, LDA, RPBE, TASK band edges of the film's bulk crystal in VASP (12 atoms): 110 s on 32 vCPUs (AMD EPYC).", "HSE06 band edges of the film's bulk crystal in VASP (12 atoms): 2,856 s on 32 vCPUs (AMD EPYC).", "r²SCAN+rVV10 Berry phases and PBEsol optical permittivity of the film's bulk crystal in VASP (12 atoms): 1,084 s on 32 vCPUs (AMD EPYC).", "r²SCAN+rVV10 relaxation of an electrode's bulk crystal in VASP (2 atoms): 310 s on 16 vCPUs (AMD EPYC).", "search for an interface's structure with the learned potential PET-MAD, 2 runs (132 atoms): 405 to 680 s each on 32 vCPUs (Intel Xeon).", "first relaxation of a capacitor with the learned potential PET-MAD, 8 runs (168 to 204 atoms): 17 to 30 s each on 8 vCPUs (AMD EPYC, Intel Xeon).", "r²SCAN+rVV10 relaxation of a capacitor in VASP, with steps from PET-MAD, 9 runs (168 to 204 atoms): 2,235 to 9,378 s each on 32 vCPUs (AMD EPYC, Intel Xeon).", "r²SCAN+rVV10 single point of a capacitor in VASP, with Bader charges by critic2 (204 atoms): 1,909 s on 32 vCPUs (AMD EPYC).", "PBEsol, LDA, RPBE single points of a capacitor in VASP (204 atoms): 2,525 s on 32 vCPUs (Intel Xeon).", "PBEsol single point of a capacitor in VASP (204 atoms): 1,693 s on 32 vCPUs (AMD EPYC).", "r²SCAN+rVV10 single point of a capacitor with spin in VASP (204 atoms): 18,824 s on 32 vCPUs (Intel Xeon).", "single points of a capacitor in VASP, with no result: 2,976 s on 32 vCPUs (AMD EPYC).", "r²SCAN+rVV10 band edges and Berry phase of a crystal that repeats the film's middle in VASP (12 atoms): 139 s on 32 vCPUs (AMD EPYC)."]}